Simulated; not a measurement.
{"formula": "Ca2Sb2S5", "space_group": "P2_1/c", "property": "self-trapping of a carrier as a small polaron", "of": {"carrier": "hole"}, "method": {"name": "r²SCAN+rVV10 supercell at one k-point, searched from several distortions in PBEsol, with the carrier's self-interaction avoided by taking its energy from an orbital of the distorted, neutral cell and its forces from a run with a twentieth of it, and corrected for the cell's size", "program": "VASP 6.6.1, with our DFT code for the permittivities, and pydefect 0.10.1 for the correction", "known_error": "In 34 cases in oxides and halides, of which only three were free holes, it agreed with measurement on whether a carrier traps itself."}, "notes": ["Only a few of the crystal's bonds and sites were distorted, so a trap elsewhere isn't ruled out.", "The values leave out spin–orbit coupling.", "The remaining notes are on the crystal's structure and ground state.", "The gap in r²SCAN+rVV10 is typically 20 to 30% too narrow, by our tests."], "values": {"trapping_energy_eV": 0.0}, "structure": {"cell": {"a": 15.04, "b": 5.689, "c": 11.33, "beta": 111.17}, "sites": [["Ca", "4e", 0.1059, 0.2211, 0.3068], ["Ca", "4e", 0.3342, 0.231, 0.1672], ["Sb", "4e", 0.124, 0.7421, 0.5721], ["Sb", "4e", 0.3846, 0.6596, 0.9467], ["S", "4e", 0.0976, 0.7225, 0.2754], ["S", "4e", 0.1209, 0.191, 0.0633], ["S", "4e", 0.2983, 0.7309, 0.1581], ["S", "4e", 0.3044, 0.2206, 0.4033], ["S", "4e", 0.4998, 0.0111, 0.6534]], "relaxed_in": "r²SCAN+rVV10", "starting_structure": "a measured one from the Crystallography Open Database"}, "ground_state": {"method": "r²SCAN+rVV10", "program": "our DFT code", "energy_above_hull_meV_per_atom": 1, "magnetic_order": "none"}, "notes_on_the_results": {"notes": ["The supercell has 72 atoms, and its images lie 11.4 Å apart. In that cell, at one mean-value k-point, away from Γ, VASP relaxed six starting distortions with PBEsol, and then with r²SCAN+rVV10 the lowest that stayed localised and the likeliest that didn't. In r²SCAN+rVV10, at that k-point, the undistorted cell's highest filled orbital is 73% on S and 25% on Sb, counting only what lies within spheres about the atoms.", "No self-trapped hole was found. Held on a pair of S that were 3.48 Å apart, it costs 0.67 eV more than a free hole at the valence-band top, and is on the verge of spreading out. So the trapping energy is given as 0. A large polaron, wider than the cell, isn't ruled out.", "A starting distortion around a single atom was calculated for S and Sb, and for no other element. A lower state may have been missed, since the starting structures covered two of the five sites of S."]}, "run_times": {"this_property": ["Our DFT code, r²SCAN single point (36 atoms, 12 k-points): 28 s on 4 vCPUs (AMD EPYC).", "Our DFT code, r²SCAN single point (36 atoms, 48 k-points): 23 s on 16 vCPUs (AMD EPYC).", "Our DFT code, r²SCAN single point with band energies, 6 runs (36 atoms, 12 k-points): from 13 s (bands at 10 k-points) to 52 s (bands at 60 k-points) on 16 vCPUs (AMD EPYC), summing to 2.6 min.", "Our DFT code, r²SCAN DFPT Γ-point phonons, permittivity and Born charges with their ground state (36 atoms, 18 k-points): 92 min on 16 vCPUs (Intel Xeon).", "pydefect, finite-size charge corrections, 4 runs: 2 to 5 s each on 4 vCPUs (AMD EPYC), summing to 12 s."]}}